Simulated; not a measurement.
{"formula": "Si", "crystal": "Si", "space_group": "Fd-3m", "property": "how much a point defect lowers the lattice thermal conductivity", "of": {"defect": "Be on Si's site", "site": "8a (0.125, 0.125, 0.125)", "charge": -1, "unpaired_electrons": 1, "masses_amu": {"Be": 9.0, "Si": 28.1}, "1e20_per_cm3_as_percent_of_the_atoms": 0.2}, "method": {"programs": "VASP 6.6.1, with our own scripts for the relaxations and force constants", "steps": ["The defect's spin and starting structure were taken from a separate search of ours in VASP, among several structures.", "The aim was to relax it in r²SCAN in supercells of 64 and 216 sites, and in HSE06 and PBEsol in 64, in a uniform background charge, and to take its force constants from moving the nearby atoms by ±0.02 Å, for its scattering of phonons. The runs have a cutoff of 420 eV and one k-point, away from Γ, but for r²SCAN's relaxation in the small supercell, which has 4 symmetric ones."], "sites_in_the_supercells": {"small": 64, "large": 216}}, "no_result": "Relaxed in r²SCAN, in the small supercell with 4 symmetric k-points, its highest filled level lies only 0.05 eV below the lowest empty one of that spin. Its vibrations would then mix those levels, which force constants don't describe.", "structure": {"host": {"cell_in_Å": {"r²SCAN": {"a": 5.44}, "HSE06": {"a": 5.432}, "PBEsol": {"a": 5.436}}, "sites_in_r²SCAN": [["Si", "8a", 0.125, 0.125, 0.125]], "origin_choice": 2, "starting_structure": "a measured one from the Crystallography Open Database"}}, "notes": ["VASP prints its BRMIX warning once in a charged cell's first, rough run, since that starts from neutral atoms' density. That one is harmless."], "run_times": ["r²SCAN relaxation in VASP (64 atoms): 489 s on 32 vCPUs (AMD EPYC)."]}